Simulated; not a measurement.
{"formula": "BaGd2Cl8", "space_group": "C2/m", "property": "Bader charges", "method": {"name": "r²SCAN+rVV10, with Bader's analysis of the density", "program": "our DFT code", "known_error": "In our tests on over 100 crystals, our DFT code's and VASP's mean charges of an element differed by 0.01 e in the median, and by about 0.3 e at most, in perchlorates, where our DFT code's match a calculation with all the electrons."}, "notes": ["A Bader charge is not an oxidation state: in a salt it's usually smaller, and in an alloy it also counts how the atoms share the space.", "Our own script averages the atoms' charges, and gives any maximum of the density on a bond between two like atoms of a non-metal or metalloid to those atoms.", "The remaining notes are on the crystal's structure and ground state.", "The gap of a halide in r²SCAN+rVV10 is typically 25 to 35% too narrow, by our tests.", "r²SCAN+rVV10 can choose the wrong magnetic order, or give one to a crystal that really has none."], "caution": "The crystal's structure or ground state is in some doubt; see the notes after the results.", "structure": {"cell": {"a": 8.471, "b": 12.446, "c": 5.302, "beta": 102.83}, "sites": [["Ba", "2a", 0, 0, 0], ["Gd", "4h", 0, 0.3202, 0.5], ["Cl", "4g", 0, 0.2514, 0], ["Cl", "4i", 0.3874, 0, 0.2016], ["Cl", "8j", 0.1916, 0.1327, 0.578]], "relaxed_in": "r²SCAN+rVV10", "starting_structure": "a calculated one from the Alexandria database"}, "values": {"mean_charges_e": {"Ba": 1.66, "Gd": 2.13, "Cl": -0.74}, "mean_basin_volumes_Å3": {"Ba": 26.4, "Gd": 15.8, "Cl": 26.8}}, "ground_state": {"method": "r²SCAN+rVV10", "program": "our DFT code", "energy_above_hull_meV_per_atom": 21, "magnetic_order": "ferromagnetic", "kind_of_order_is_decided_in_this_method": false}, "notes_on_the_results": {"notes": ["The remaining notes are on the crystal's structure and ground state.", "The magnetic order is undecided, since the lowest states are too close to rank with confidence."]}, "run_times": {"this_property": ["Our DFT code, r²SCAN+rVV10 single point with Bader charges (11 atoms, 162 k-points, spin-polarised): 47 s on 16 vCPUs (Intel Xeon)."]}}